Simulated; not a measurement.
{"formula": "In2AsP", "space_group": "R3m", "property": "surface energy and band edges", "of": {"face": "(0 0 0 1)", "terminations": ["As, with In at 0.92 Å beneath it as cut", "In, with P at 0.81 Å beneath it as cut"]}, "method": {"name": "r²SCAN+rVV10 on a slab", "program": "dft"}, "notes": ["The cut breaks 6.5 In–As (2.63 Å) bonds per nm², for the two new faces together.", "The slab's two sides differ, so its energy and stress are their means, and any pair of numbers is in the order of the terminations.", "The slab is bare and stoichiometric. A learned potential (PET-OMat) chose its cut."], "caution": "Some of these results are doubtful; see the notes after them.", "structure": {"cell": {"a": 4.23, "c": 20.728}, "sites": [["In", "3a", 0, 0, 0], ["In", "3a", 0, 0, 0.4955], ["As", "3a", 0, 0, 0.6224], ["P", "3a", 0, 0, 0.1231]], "relaxed_in": "r²SCAN+rVV10", "starting_structure": "a calculated one from the Alexandria database", "slab": {"atoms": 12, "thickness_A": 20.7, "surface_cell": {"a": 4.23, "b": 4.23, "gamma": 120.0}}}, "values": {"mean_surface_energy_J_per_m2": null, "ionisation_energy_eV": null, "electron_affinity_eV": null}, "ground_state": {"method": "r²SCAN+rVV10", "program": "dft", "energy_above_hull_meV_per_atom": 6, "magnetic_order": "none"}, "notes_on_the_results": {"notes": ["As cut, the slab seems to have an electric field inside, from a polar cut or from charge that passes between its sides, and it wasn't relaxed. Another termination of this face needn't have one. Such a field tilts a slab's levels, and makes its energy depend on its thickness. So its figures are unreliable, and none is given as a value.", "The remaining notes are on the crystal's structure and ground state.", "At its size, the gap in r²SCAN+rVV10 is typically 20 to 40% too narrow, by our tests, and can be under half the real one."], "on_the_method": {"known_error": "None applies, since it gives no value."}}, "run_times": {"this_property": ["The learned potential PET-OMat, first guess at the structure, which DFT may not use (4 atoms): 13 s on 4 vCPUs (AMD EPYC).", "The learned potential PET-OMat, screening and relaxations of candidate slabs, 5 runs (at most 128 atoms): from 31 s (1 face) to 3.4 min (12 faces) on 16 vCPUs (AMD EPYC), summing to 6.0 min.", "r²SCAN+rVV10 relaxation in a fixed cell, 4 runs (cell with vacuum): from 45 s (40 atoms, 16 k-points, 5 steps) to 55 s (40 atoms, 12 k-points, 5 steps) on 16 vCPUs (AMD EPYC), summing to 3.3 min.", "r²SCAN+rVV10 single point, 20 runs: from 16 s (12 atoms, 169 k-points, cell with vacuum) to 3.4 min (48 atoms, 56 k-points, cell with vacuum) on 16 vCPUs (AMD EPYC), summing to 19 min.", "r²SCAN+rVV10 single point, 11 runs: from 10 s (4 atoms, 256 k-points) to 82 s (4 atoms, 1,872 k-points) on 4 vCPUs (AMD EPYC), summing to 5.3 min.", "r²SCAN+rVV10 single point with band energies, 2 runs (40 atoms, cell with vacuum): 59 s (16 k-points, bands at 20 k-points) and 64 s (21 k-points, bands at 21 k-points) on 16 vCPUs (AMD EPYC).", "r²SCAN+rVV10 single point with band energies (4 atoms, 196 k-points, bands at 1 k-point): 6 s on 4 vCPUs (AMD EPYC).", "HSE06 single point with band energies (4 atoms, 196 k-points, bands at 2 k-points): 22 s on 16 vCPUs (AMD EPYC).", "HSE06 single point, 2 runs (28 atoms, cell with vacuum): 5.5 min (9 k-points) and 12 min (8 k-points) on 16 vCPUs (AMD EPYC).", "Together these used 13 vCPU-hours.", "These runs were for 8 cuts of its faces together."]}}